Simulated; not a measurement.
{"formula": "Ti4N3", "space_group": "Cmmm", "property": "electron–phonon coupling and superconductivity", "method": {"name": "Harmonic phonons and their coupling to the electrons by linear response in r²SCAN, without spin–orbit coupling, and then the isotropic Eliashberg equations, with an assumed μ* of 0.13, the conventional value (arXiv:cond-mat/9604124), which we take at the phonons' root mean square energy", "program": "dft", "known_error": "In our tests on 39 superconductors it gave 0.3 to 5.5 times the measured transition temperature, and typically 1.3 times, on 20 its λ was typically 1.5 times the value inferred from experiment, and a few metals that hardly superconduct, or don't, got transitions of up to 12 K."}, "notes": ["The mesh of phonons stands for a supercell 12 Å wide. The electrons' smearing of 0.4 eV, with which the phonons were calculated, can hide a weak charge-density wave. For the sums over the Fermi surface, the phonons and their coupling were interpolated onto a much denser mesh.", "Our own script gets the gap at 0 K, which is Δ and not 2Δ, from the isotropic transition by Mitrović's fit, the coherence length from that gap, and the penetration depth from λ and the plasma energy, as means over directions for a crystal without defects."], "values": {"electron_phonon_coupling_lambda": 0.45, "lambda_by_the_element_that_moves": {"Ti": 0.33, "N": 0.13}, "three_lowest_branches_share_of_lambda_percent": 28, "most_strongly_coupled_share_of_the_zone_that_gives_half_of_lambda_percent": 44, "superconducting_temperature_K": 1.5, "superconducting_temperature_at_other_mu_star_K": {"0.10": 2.9, "0.16": 0.64}, "superconducting_temperature_anisotropic_K": 2.0, "superconducting_temperature_by_mcmillans_formula_K": 1.7, "superconducting_temperature_by_allen_and_dynes_formula_K": 1.8, "superconducting_gap_meV": 0.23, "gap_spread_percent": 85, "london_penetration_depth_nm": 58, "coherence_length_nm": 230, "sommerfeld_coefficient_with_phonon_enhancement_mJ_per_K2_per_mol_of_formula_units": 12, "states_of_both_spins_at_fermi_level_per_eV_per_atom": 0.52, "plasma_energy_eV": 4.1, "root_mean_square_fermi_speed_1e6_m_per_s": 0.36, "coupling_weighted_logarithmic_mean_phonon_energy_meV": 35, "coupling_weighted_root_mean_square_phonon_energy_meV": 44, "lambda_times_mean_square_phonon_energy_meV2": 880, "phonon_energy_below_which_half_of_lambda_lies_meV": 32, "highest_phonon_energy_meV": 79}, "structure": {"cell": {"a": 5.959, "b": 8.399, "c": 2.999}, "sites": [["Ti", "4g", 0.2607, 0, 0], ["Ti", "4j", 0, 0.2551, 0.5], ["N", "2c", 0.5, 0, 0.5], ["N", "4e", 0.25, 0.25, 0]], "relaxed_in": "r²SCAN", "starting_structure": "a calculated one from the Alexandria database"}, "ground_state": {"method": "r²SCAN", "program": "dft", "energy_above_hull_meV_per_atom": 14, "magnetic_order": "none"}, "notes_on_the_results": {"notes": ["The anisotropic transition temperature is from equations that let the gap vary over the Fermi surface, and follow the density of states away from the Fermi level. At a quarter of that temperature, the middle 90% of the states at the Fermi level have gaps of 0.18 to 0.42 meV, a spread of 85% of their mean.", "With an eighth of the points on the mesh for the Fermi surface, λ comes out within 1%, and the transition within 0.1 K. The full mesh's density of states is within 3% of the converged one. The phonons' own mesh wasn't refined."]}, "run_times": {"this_property": ["r²SCAN single point, 2 runs (7 atoms): 6 s (120 k-points) and 14 s (1,152 k-points) on 4 vCPUs (AMD EPYC).", "r²SCAN relaxation (7 atoms, 540 k-points, 4 steps): 6 s on 16 vCPUs (AMD EPYC).", "r²SCAN DFPT electron–phonon coupling with its ground state, Boltzmann resistivity and Eliashberg equations (7 atoms, 432 k-points, 16-point q-mesh, 5,488-point fine k- and q-mesh): 5.9 min on 60 vCPUs (AMD EPYC).", "Together these used 6.0 vCPU-hours."]}}